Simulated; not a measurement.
{"formula": "CrRh2Pt8", "space_group": "C2/m", "property": "orbital make-up of the electronic states", "method": {"name": "r²SCAN, with Löwdin's projections of the states", "program": "our DFT code", "known_error": "In our tests on 61 crystals, our DFT code and VASP agreed within 0.05 eV on a centre and 1 point on a share nine times in ten, but another choice of orbitals often changes a share by 10 to 60% of itself, and typically moves a centre by 0.1 eV, or by 0.3 for an early metal's d and 0.7 for a metal's p."}, "notes": ["Our DFT code projects the states on free atoms' orbitals, made orthogonal by Löwdin's method, and our own script averages over energy, so counts and shares are approximate.", "A shell's centre is the mean energy of the middle 80% of its filled states, over all its element's atoms, and its marks are the means around their 10% and 90% points. Its count includes its share of the bonds, so a formally empty shell has one too.", "Energies are from the Fermi level, and states are counted down to −12 eV, or −17 for Cr 3d. A shell may have gaps between its marks, so its centre is a mean and needn't be a level. Weight in a distant band can pull a mark far out, and the centre too.", "Densities of states are of both spins, and are converged to about 5%, except beside narrow peaks and in dips. Those at the Fermi level are averaged over about 0.1 eV, so beside a steep edge they take in its tail.", "The rest of the states lies in shells that aren't named, such as most elements' outer s, or in no orbital, as between the atoms. Most metals' empty p shells aren't projected on, so their neighbours' counts and shares take in part of that weight.", "These states are calculated without spin–orbit coupling, which would split Pt 5d.", "The remaining notes are on the crystal's structure and ground state.", "r²SCAN puts the magnetic metals Cr, Fe and Co too low in energy beside many of their compounds, so one that has been made can seem unstable, most of all where that element is among its competing phases.", "The magnetic orders were compared without spin–orbit coupling, which is strong on Rh, and can change which is lowest.", "r²SCAN can give a metal moments that are too large, or that the real one lacks, and can choose the wrong order."], "values": {"filled_shells": {"Cr 3d": {"electrons_per_atom": 4.8, "centre_eV": -2.31, "lower_mark_eV": -5.5, "upper_mark_eV": -0.5}, "Rh 4d": {"electrons_per_atom": 8.2, "centre_eV": -2.8, "lower_mark_eV": -5.7, "upper_mark_eV": -0.5}, "Pt 5d": {"electrons_per_atom": 8.9, "centre_eV": -3.62, "lower_mark_eV": -6.1, "upper_mark_eV": -0.9}}, "states_at_the_fermi_level_per_eV_per_atom": 1.19, "mean_states_per_eV_per_atom_in_ranges_from_the_fermi_level": {"−1.5 to 0 eV": 1.18, "−0.3 to 0 eV": 1.23, "0 to 0.3 eV": 1.2, "0 to 1.5 eV": 0.68}, "shares_at_the_fermi_level_percent": {"Pt 5d": 61, "Rh 4d": 24, "Cr 3d": 9, "the rest": 6}, "states_at_the_fermi_level_per_eV_per_atom_of_its_element": {"Cr 3d": 1.23, "Rh 4d": 1.55, "Pt 5d": 1.0}}, "structure": {"cell": {"a": 14.081, "b": 3.897, "c": 6.188, "beta": 105.36}, "sites": [["Cr", "2a", 0, 0, 0], ["Rh", "4i", 0.2741, 0, 0.3686], ["Pt", "4i", 0.0916, 0, 0.4476], ["Pt", "4i", 0.1815, 0, 0.9128], ["Pt", "4i", 0.3644, 0, 0.8167], ["Pt", "4i", 0.4535, 0, 0.2686]], "relaxed_in": "r²SCAN", "starting_structure": "a calculated one from the Alexandria database"}, "ground_state": {"method": "r²SCAN", "program": "our DFT code", "energy_above_hull_meV_per_atom": 8, "magnetic_order": "ferrimagnetic"}, "notes_on_the_results": {"notes": ["Within 1.5 eV of the Fermi level the density of states, per eV and atom and averaged over about 0.1 eV, is highest (1.25) at −0.20 eV. Within 1.5 eV of the Fermi level it is lowest (0.33) at the upper end of that range."]}, "run_times": {"this_property": ["Our DFT code, r²SCAN single point with density of states (11 atoms, 600 k-points, 3,564-point k-mesh for the density of states, spin-polarised): 3.6 min on 16 vCPUs (AMD EPYC)."]}}